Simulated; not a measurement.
{"formula": "FrICl6", "space_group": "R-3m", "property": "electric field gradients and quadrupole couplings", "method": {"name": "r²SCAN+rVV10", "program": "dft", "known_error": "In our tests on 74 crystals, 83 quadrupole couplings of various elements lay typically 10% from the measured ones, and within 25% four times in five, though small ones can be far off."}, "notes": ["The gradients are for atoms at rest. Vzz is the tensor's principal value of largest size. A coupling is the size of eQVzz/h, for the isotope's tabulated quadrupole moment Q (Stone, IAEA, INDC(NDS)-0833, 2021).", "Spin–orbit coupling is left out, which can move the gradients at and beside I. In our tests it moved some heavy elements' by next to nothing, and Bi's in Bi₂Se₃ by over half.", "We haven't compared a gradient at Fr with measurement, so the known error doesn't cover it.", "The remaining notes are on the crystal's structure and ground state.", "Nearly all the compounds of Fr from which the hull is built are copies of like elements' compounds, so a missing competing phase is likelier than usual.", "The gap of a halide in r²SCAN+rVV10 is typically 25 to 35% too narrow, by our tests.", "With spin–orbit coupling a gap in r²SCAN+rVV10 is usually too narrow, so it needn't be nearer the real one than the gap without."], "structure": {"cell": {"a": 9.896, "c": 8.994}, "sites": [["Fr", "3a", 0, 0, 0], ["I", "3b", 0, 0, 0.5], ["Cl", "18h", 0.1177, 0.8823, 0.663]], "relaxed_in": "r²SCAN+rVV10", "starting_structure": "a guess, made by putting other elements into another crystal's structure, with its cell estimated from like compounds, by learned potentials and a fit to DFT's volumes"}, "values": {"sites": {"Fr": {"Vzz_1e21_V_per_m2": -7.6, "asymmetry": 0.0}, "I": {"Vzz_1e21_V_per_m2": 1.46, "asymmetry": 0.0, "isotope": "127I", "quadrupole_coupling_size_MHz": 24.4, "highest_NQR_line_MHz": 7.31}, "Cl": {"Vzz_1e21_V_per_m2": 25.2, "asymmetry": 0.1, "Vzz_axis": "towards a neighbouring I", "isotope": "35Cl", "quadrupole_coupling_size_MHz": 49.8, "highest_NQR_line_MHz": 25.0}}}, "ground_state": {"method": "r²SCAN+rVV10", "program": "dft", "energy_above_hull_meV_per_atom": 13, "magnetic_order": "none"}, "notes_on_the_results": {"notes": ["Among the atoms of Cl, Vzz lies along 3 different directions.", "By Löwdin's projections, Cl's p orbital along the axis of Vzz holds 1.51 electrons, and the two across it 1.95 each on average. These counts move charge from anions to cations, so they compare only between sites with like neighbours, and to about 0.03 electron. In our tests such counts followed large changes of a gradient, but not always those of about 10%."]}, "run_times": {"this_property": ["r²SCAN+rVV10 single point with electric field gradients (8 atoms, 160 k-points): 9 s on 4 vCPUs (AMD EPYC).", "r²SCAN+rVV10 single point (8 atoms, 160 k-points): 10 s on 4 vCPUs (AMD EPYC).", "Together these used 76 vCPU-seconds."]}}